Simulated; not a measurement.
{"what": "the O 1s, Zn 2p, Ga 2p and In 3d XPS lines at a defect", "defect": "a vacancy of O", "passivant": "H", "place": "2.5 Å into the amorphous InGaZnO₄ from interface 2, amorphous InGaZnO₄ over amorphous Al₂O₃", "stack": "amorphous Al₂O₃ on amorphous InGaZnO₄", "series": ["XPS lines: H at the O vacancy of amorphous InGaZnO₄ in a stack of amorphous Al₂O₃ on amorphous InGaZnO₄, by its depth at interface 2, amorphous InGaZnO₄ over amorphous Al₂O₃"], "model": "The clean cell has 270 atoms and is 11.0 × 11.0 Å in the plane. It repeats 14 Å of amorphous InGaZnO₄ and 11 Å of amorphous Al₂O₃, with no vacuum. The periodic stack has 14 Å of amorphous InGaZnO₄ and 11 Å of amorphous Al₂O₃, with two abrupt interfaces and no hydrogen. Both glasses were melted and quenched together, with walls to keep their cations from mixing, on the learned potential NEP89, and then annealed on the learned potential PET-MAD, while a restraint kept the layers from polarising along the normal. This one was chosen from 8 that r²SCAN relaxed, by their energies, gaps, built-in fields and odd coordinations. r²SCAN aged it by keeping whichever of 630 local disturbances lowered it, and relaxed its atoms and its period at a fixed area. The disorder of so small a cell leaves a built-in field of about 0.4 V/nm in the amorphous InGaZnO₄, in r²SCAN. It is one model of many possible local structures.", "method": "XPS binding energies by ΔSCF in VASP 6.6.1, with plane waves to 420 eV and PAW potentials, in the screened hybrid HSE06, the meta-GGA r²SCAN and the GGA PBEsol, each self-consistent. A binding energy is the total energy with one core electron taken from one atom, less the ground state's, with the atoms held. The valence electrons relax about the hole. The hole is spherical and has no spin, and the other core electrons are frozen, so there are no multiplets, spin–orbit splittings, satellites or widths. The structures were relaxed beforehand in our DFT code's HSE06. The runs have the one k-point (¼, ¼, ¼). The electron leaves the cell, and the hole's periodic images are removed by this study's own solution of Komsa and Pasquarello's model, with the layers' calculated optical permittivities. That leaves a lone hole at its nearest interface, with the thick layer on each side going on for ever, and with any layer of under 8.5 Å between them as it is. No layer has free carriers. The defect has the lowest form that a search found near its site, from starts that were built by rule or proposed by learned potentials. It's named as it was built, and its bonds show what it became. Only a few of the added and near atoms have a hole. Most near ones were picked for a bond to an added atom or for the largest change of their potential in our DFT code, so they aren't typical. Each charge has the spin that a search for lower electronic states found in our DFT code, and keeps it with the hole. Of the charges that stayed at the defect, those given are up to three that HSE06 has lowest as the Fermi level crosses the upper half of the gap of amorphous InGaZnO₄, with the one at its top, and the neutral one of a bare O vacancy. None under −4 was tried, and those over +4 only for some impurities and added protons. The defect's own images are removed by that model too, with static permittivities, and its cell is lined up with the clean stack at the far atoms. The PAW files are Al_GW, Ga_d, H, In_d, O and Zn. VASP's warning from BRMIX comes once, as a charged cell's run starts from neutral atoms' densities, and is harmless there. Where mixing didn't settle, a run went on by direct minimisation, and any error from FEXCP is that first try's.", "known_errors": "Against measurements, this study's HSE06 values (r²SCAN's at metals) were off on average by 0.32 eV (28.4%) in 55 shifts of atoms at interfaces or defects (with the right sign in 50 of the 51 of 0.3 eV or more), 0.33 eV (12.1%) in 16 shifts between layers (with the right sign in 16 of the 16 of 0.3 eV or more) and 0.42 eV (42% of a typical shift of 1 eV) in 38 lines counted from another element's or from a metal's Fermi level. Our marks are 25% with nine right signs in ten for each of the first two groups, and 0.5 eV for the third. By those, the first misses. Without GeO₂'s values, whose miss led us to change Ge's PAW file, the first group was 0.29 eV (26.6%) off, and the first misses. 49 more measured values have no calculated one. A measured peak's assignment to a bonding is itself often inferred, and some were measured on another shell, as Ga's and Ge's 3d. Of the shifts in the first two groups, O's 12 were 0.50 eV (32.1%) off; Ga's 6 were 0.39 eV (55%) off, too small; In's 2 were 0.20 eV (41%) off, too small. As a test of the frozen core, HSE06's shifts between gas molecules were set against all-electron ΔSCF in PySCF: O 1s was, on average over 15 shifts, 0.02 eV (1%) off; Zn 2p was, on average over 2 shifts, 0.07 eV (5%) too small; Ga 2p was, on average over 2 shifts, 0.08 eV (5%) too large; In 3d was, in one shift, within 0.01 eV (1%). In r²SCAN, a cell of twice the area moved six shifts in three clean stacks by up to 0.04 eV (4% of a shift of 1 eV), and a 4 × 4 mesh of k-points by up to 0.01. A shift between two layers includes this model's interface dipole. Its error can only be judged from the band offsets, which have the functional's own error too. In our DFT code's HSE06 its barrier for holes from amorphous InGaZnO₄ into amorphous Al₂O₃, as a mean over its interfaces, is 1.21 eV (127%) under one laboratory's measurement, and has the opposite sign, so which side's band edge is the higher is probably wrong here. Over this study's defects the size checks average 0.02, 0.03 and 0.07 eV at charges 0, ±1 and ±2 (about 9, 3 and 6% of the initial-state changes), though far-reaching forms have none. At ±3 and ±4, where few have one, the correction for the defect's images averages 0.4 eV (25%). No higher charge has one, so those are the least sure. ", "notes": ["With the defect in charge +3, the passivant has left the vacancy's neighbours, and bonds only to O93; O93 lies 1.9 Å from its own site in the clean stack; Zn48 lies 1.5 Å from its own site in the clean stack; H271 lies 1.7 Å from the site of O76, on which it was put; 25 bonds beyond the defect's own atoms have formed or broken, so the changes include a rearrangement of the stack. ", "Its lines weren't calculated.", "No value is given where the far atoms' levels don't move as a lone hole would move them, so that its images can't be removed. That is so in PBEsol for In28 in charge +3."], "conventions": "A shift is positive where the binding energy is higher, and counts from a layer's mean line in the clean stack: O 1s, Zn 2p, Ga 2p and In 3d from that of the amorphous InGaZnO₄ and O 1s from that of the amorphous Al₂O₃. A mean line is that of the layer's regular inner atoms, with their mean initial state and the mean screening of up to three of them. A shift's initial-state part is that of the core's Kohn–Sham level in the ground state, and its final-state part is the rest, which comes from how the hole is screened. Where both layers have an element, each atom's shift counts from the layer in which it lies. No shift between the two layers is given, since this model's interface dipole is probably far from a real stack's. Each binding energy is calculated as a difference from the same line in a gas, and put on an absolute scale by the measured O 1s at 539.9 eV in H₂O (as given in Huang, J. Chem. Theory Comput., 20, 7990, 2024) and Zn 2p₃/₂ at 1029.1 eV in Zn (as given in J. Chem. Phys., 68, 696, 1978). A shift uses no measured value. The valence edge of amorphous InGaZnO₄ is its bulk's, at the layer's middle in the clean stack, in each functional's own bands, and a crystal's includes spin–orbit coupling. Its distance from this cell's last filled level is our DFT code's, with r²SCAN's for PBEsol. A measurement from the Fermi level is higher by that level's height over the edge. An IAO charge is an atom's charge in our DFT code's intrinsic atomic orbitals, in HSE06, without the hole. Atoms keep their numbers in the clean stack. A depth counts from the plane that divides two layers, which an interface's own atoms can lie on either side of. Interface 1 is amorphous InGaZnO₄ under amorphous Al₂O₃. Interface 2 is amorphous InGaZnO₄ over amorphous Al₂O₃. Added atoms follow the last. A change is an atom's binding energy with the defect, less its own in the clean stack. Places in Å count from the defect's centre, with z across the layers. In the model of the images the defect is three Gaussian charges of either sign, at that centre and 4 Å above and below it, which add up to its own and are fitted to the far atoms' levels.", "mean_lines_of_the_clean_stack": [{"line": "In 3d", "layer": "amorphous InGaZnO₄", "inner_atoms": 13, "of_which_a_hole_counts_in_the_mean": 3, "shift_eV": "the zero", "In 3d binding energy from the valence edge of amorphous InGaZnO₄, less that of gaseous InCl₃ from the vacuum, eV": {"HSE06": -11.09, "r²SCAN": -10.32, "PBEsol": -10.08}, "standard_deviation_of_their_initial_state_shifts_in_PBEsol_eV": 0.17, "slope_of_the_layer's_initial_state_shifts_along_z_in_PBEsol_eV_per_nm": -0.08, "part of the line that is screening by the other layers, in the continuum model, eV": 0.02}, {"line": "Ga 2p", "layer": "amorphous InGaZnO₄", "inner_atoms": 11, "of_which_a_hole_counts_in_the_mean": 3, "shift_eV": "the zero", "Ga 2p binding energy from the valence edge of amorphous InGaZnO₄, less that of gaseous GaCl₃ from the vacuum, eV": {"HSE06": -11.14, "r²SCAN": -10.37, "PBEsol": -10.1}, "standard_deviation_of_their_initial_state_shifts_in_PBEsol_eV": 0.19, "slope_of_the_layer's_initial_state_shifts_along_z_in_PBEsol_eV_per_nm": -0.08, "part of the line that is screening by the other layers, in the continuum model, eV": 0.04}, {"line": "Zn 2p", "layer": "amorphous InGaZnO₄", "inner_atoms": 12, "of_which_a_hole_counts_in_the_mean": 3, "shift_eV": "the zero", "Zn 2p₃/₂ binding energy from the valence edge of amorphous InGaZnO₄, eV": {"HSE06": 1019.09, "r²SCAN": 1019.77, "PBEsol": 1019.91}, "standard_deviation_of_their_initial_state_shifts_in_PBEsol_eV": 0.21, "slope_of_the_layer's_initial_state_shifts_along_z_in_PBEsol_eV_per_nm": -0.08, "part of the line that is screening by the other layers, in the continuum model, eV": 0.03}, {"line": "O 1s", "layer": "amorphous InGaZnO₄", "inner_atoms": 45, "of_which_a_hole_counts_in_the_mean": 3, "shift_eV": "the zero", "O 1s binding energy from the valence edge of amorphous InGaZnO₄, eV": {"HSE06": 527.74, "r²SCAN": 528.57, "PBEsol": 528.93}, "standard_deviation_of_their_initial_state_shifts_in_PBEsol_eV": 0.34, "slope_of_the_layer's_initial_state_shifts_along_z_in_PBEsol_eV_per_nm": -0.08, "part of the line that is screening by the other layers, in the continuum model, eV": 0.02}, {"line": "O 1s", "layer": "amorphous Al₂O₃", "inner_atoms": 40, "of_which_a_hole_counts_in_the_mean": 3, "shift_eV": "the zero", "standard_deviation_of_their_initial_state_shifts_in_PBEsol_eV": 0.42, "slope_of_the_layer's_initial_state_shifts_along_z_in_PBEsol_eV_per_nm": 0.22, "part of the line that is screening by the other layers, in the continuum model, eV": -0.05}], "the_same_atoms_in_the_clean_stack": [{"atom": "O93", "place": "1.1 Å into the amorphous InGaZnO₄ from interface 2", "bonds_angstrom": {"Ga9": 1.88, "Zn48": 1.988, "In26": 2.132}, "bond_angles_degrees": [98, 119, 132], "iao_charge": -0.95, "O 1s shift, eV": {"HSE06": -0.4, "r²SCAN": -0.37, "PBEsol": -0.37}, "parts_of_PBEsol's_shift_eV": {"initial_state": -0.48, "final_state": 0.11}}, {"atom": "Zn48", "place": "2.9 Å into the amorphous InGaZnO₄ from interface 2", "bonds_angstrom": {"O93": 1.988, "O247": 2.016, "O121": 2.077, "O76": 2.158}, "iao_charge": 1.52, "Zn 2p shift, eV": {"HSE06": 0.22, "r²SCAN": 0.22, "PBEsol": 0.17}, "parts_of_PBEsol's_shift_eV": {"initial_state": 0.07, "final_state": 0.1}}, {"atom": "Ga20", "place": "3.9 Å into the amorphous InGaZnO₄ from interface 2", "bonds_angstrom": {"O265": 1.802, "O87": 1.84, "O76": 1.852, "O63": 1.926}, "iao_charge": 1.04, "Ga 2p shift, eV": {"HSE06": 0.13, "r²SCAN": 0.12, "PBEsol": 0.13}, "parts_of_PBEsol's_shift_eV": {"initial_state": 0.15, "final_state": -0.02}}, {"atom": "In28", "place": "1.0 Å into the amorphous InGaZnO₄ from interface 2", "bonds_angstrom": {"O114": 2.046, "O76": 2.145, "O77": 2.152, "O94": 2.194, "O214": 2.208}, "iao_charge": 1.26, "In 3d shift, eV": {"HSE06": 0.68, "r²SCAN": 0.67, "PBEsol": 0.64}, "parts_of_PBEsol's_shift_eV": {"initial_state": 0.55, "final_state": 0.09}}], "with_the_defect": [{"net_spin_moment_mu_B": 0, "place": "1.6 Å into the amorphous InGaZnO₄ from interface 2", "new_bonds_angstrom": {"Ga1–O265": 2.13, "Ga20–O91": 1.89, "In21–O72": 2.29, "In26–O87": 2.41, "In28–O93": 2.46, "In37–O218": 2.33, "In39–O117": 2.18, "Zn42–O195": 2.1, "Zn48–O67": 1.97, "Zn48–O87": 2.02, "O93–H271": 0.96, "Al170–O222": 2.18, "Al187–O249": 1.87}, "broken_bonds_angstrom": {"Ga9–O93": 4.12, "Ga17–O131": 2.87, "In22–O65": 3.2, "In25–O117": 2.63, "In35–O91": 3.26, "In37–O100": 3.02, "In39–O72": 3.14, "Zn42–O87": 3.16, "Zn48–O121": 3.39, "O89–Al143": 2.54, "O97–Al187": 2.69, "Al159–O249": 2.33, "Al165–O222": 2.72}, "atoms_with_a_hole": [{"atom": "O93", "which": "bonded to the added H", "place": "2.0 Å into the amorphous InGaZnO₄ from interface 2", "bonds_angstrom": {"H271": 0.965, "Zn48": 2.012, "In26": 2.212, "In28": 2.463}, "iao_charge": -0.85, "O 1s shift, eV": {"HSE06": 3.13, "r²SCAN": 3.04, "PBEsol": 2.77}, "parts_of_PBEsol's_shift_eV": {"initial_state": 2.04, "final_state": 0.73}, "change_eV": {"HSE06": 3.53, "r²SCAN": 3.41, "PBEsol": 3.14}, "parts_of_PBEsol's_change_eV": {"initial_state": 2.52, "final_state": 0.62}}, {"atom": "Zn48", "which": "2.5 Å from the defect's centre", "place": "3.9 Å into the amorphous InGaZnO₄ from interface 2", "bonds_angstrom": {"O247": 1.96, "O67": 1.968, "O93": 2.012, "O87": 2.024}, "iao_charge": 1.52, "Zn 2p shift, eV": {"HSE06": 1.31, "r²SCAN": 1.26, "PBEsol": 1.19}, "parts_of_PBEsol's_shift_eV": {"initial_state": 1.17, "final_state": 0.02}, "change_eV": {"HSE06": 1.09, "r²SCAN": 1.04, "PBEsol": 1.01}, "parts_of_PBEsol's_change_eV": {"initial_state": 1.1, "final_state": -0.09}}, {"atom": "Ga20", "which": "4.6 Å from the defect's centre", "place": "4.5 Å into the amorphous InGaZnO₄ from interface 2", "bonds_angstrom": {"O265": 1.798, "O87": 1.833, "O91": 1.887, "O63": 1.905}, "iao_charge": 0.98, "Ga 2p shift, eV": {"HSE06": 1.04, "r²SCAN": 0.98, "PBEsol": 0.92}, "parts_of_PBEsol's_shift_eV": {"initial_state": 1.02, "final_state": -0.1}, "change_eV": {"HSE06": 0.91, "r²SCAN": 0.86, "PBEsol": 0.79}, "parts_of_PBEsol's_change_eV": {"initial_state": 0.87, "final_state": -0.08}}, {"atom": "In28", "which": "2.9 Å from the defect's centre", "place": "1.0 Å into the amorphous InGaZnO₄ from interface 2", "bonds_angstrom": {"O114": 2.045, "O77": 2.064, "O214": 2.124, "O94": 2.191, "O93": 2.463}, "iao_charge": 1.27, "In 3d shift, eV": {"HSE06": 1.5, "r²SCAN": 1.42}, "change_eV": {"HSE06": 0.81, "r²SCAN": 0.75}}], "near_atoms_angstrom": {"H271": [0.0, 0.0, 0.0], "O93": [0.75, 0.43, 0.43], "Zn48": [0.95, -0.31, 2.29], "In26": [2.68, -0.32, -0.33], "O121": [-2.21, -1.0, 1.29], "O128": [0.6, -2.77, -0.12], "In28": [0.96, 2.63, -0.65], "O214": [1.83, 1.19, -1.93], "O135": [-2.69, 0.69, -0.9], "Ga5": [-2.81, -1.23, -0.52], "O89": [-1.71, -1.79, -2.08], "O194": [-0.8, 0.6, -3.09], "Al181": [-1.91, 1.63, -2.13], "O114": [-0.9, 2.91, -1.46], "Ga9": [-0.32, -2.96, -1.65], "In34": [-2.21, 0.81, 2.49], "O87": [2.92, 0.09, 2.03], "Ga20": [3.2, 1.67, 2.92]}, "PBEsol's initial-state changes of the near atoms' lines, with no hole, eV": {"O93 1s": 2.52, "Zn48 2p": 1.1, "In26 3d": 1.02, "O121 1s": 0.19, "O128 1s": 1.37, "In28 3d": 0.75, "O214 1s": 0.79, "O135 1s": 0.58, "Ga5 2p": 0.46, "O89 1s": 0.67, "O194 1s": 0.72, "Al181 2p": 0.7, "O114 1s": 0.73, "Ga9 2p": 0.79, "In34 3d": 0.84, "O87 1s": 1.38}}], "agreement_of_the_functionals_on_the_changes": {"margin": 0.1, "all methods": {"on_each_atom's_sign": {"agree": 4, "disagree": 0}, "on_each_pair's_order": {"agree": 5, "disagree": 0, "too_close_to_tell": 1}}, "r²SCAN against HSE06": {"on_each_atom's_sign": {"agree": 4, "disagree": 0}, "on_each_pair's_order": {"agree": 5, "disagree": 0, "too_close_to_tell": 1}, "mean_difference": -0.07, "mean_absolute_difference_as_percent_of_the_mean_size": 4.4, "mean_absolute_difference_in_changes_between_atoms_as_percent_of_their_mean_size": 2.6}, "PBEsol against HSE06": {"on_each_atom's_sign": {"agree": 3, "disagree": 0}, "on_each_pair's_order": {"agree": 3, "disagree": 0}, "mean_difference": -0.197, "mean_absolute_difference_as_percent_of_the_mean_size": 10.7, "mean_absolute_difference_in_changes_between_atoms_as_percent_of_their_mean_size": 11.8}}, "median minutes for one hole on 32 CPUs, with each functional starting from the last one's orbitals": {"PBEsol": 6.4, "r²SCAN": 5.8, "HSE06": 58.4}, "run_times": ["single points of the ground state in VASP, in PBEsol, then r²SCAN, then HSE06, 2 runs (270 atoms): 3,782 to 6,063 s each on 32 vCPUs (AMD EPYC).", "single points with a core hole in VASP, in PBEsol, then r²SCAN, then HSE06, 23 runs (270 atoms): 3,624 to 7,057 s each on 32 vCPUs (AMD EPYC, Intel Xeon)."]}